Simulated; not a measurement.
{"material": "amorphous As₁₈Ge₉Te₇₃", "family": "selector and phase-change alloys", "design": {"base": "Te", "second": "As", "second_percent": 18, "third": "Ge", "third_percent": 9, "fourth": null, "fourth_percent": 0}, "nominal_atomic_percent": {"As": 18.0, "Ge": 9.0, "Te": 73.0}, "method": "One cell of this glass, which learned potentials quenched from the melt and DFT then relaxed. One cell's values scatter about the glass's. The melts were cooled under a load, which was chosen to bring six trial glasses near their measured densities. So fast a quench leaves more disorder than a real glass has, and the composition may really crystallise or unmix. VASP then calculated the cells in r²SCAN+rVV10 at one k-point, without spin. A cell counts as relaxed if no force is over 0.15 eV/Å. A learned potential proposes how the ions follow a strain or a field, and directions in which it slides are pinned. That can leave one cell's modulus a fifth too high. The moduli are Voigt's averages, an upper bound. Neighbours are counted within 0.4 Å of the sum of their covalent radii but not across four-membered rings, and their means are over the atoms. The mean bond length averages each kind of bond's median. The formation energy is from the elements' crystals and molecules, whose runs had their own cutoff and k-meshes, with no correction. The electrons' responses are plain r²SCAN's. The spectrum is of independent electrons on a finer mesh, with the empty bands raised by HSE06's shift. Tauc's line is fitted where α is 100,000 to 400,000 per cm. The index is at 1550 nm, from that spectrum alone. The index leaves out the defects' absorption, below the Tauc gap or under 0.25 eV in r²SCAN. A nearly gapless cell's index can be a fifth from the others'.", "check_against_measurements": {"summary": "Against measurements on chalcogenide films and glasses, this method's mean error, and its root-mean-square error in a change, were: density 3% low and 4% (32 cases, and 1 with no value); Young's modulus 14% low and 20% (32 cases); index 7% high and 11% (18 cases); dielectric constant κ 4% high and 24% (8 cases, and 2 with no value); Tauc gap 22% low and 29% (27 cases). Over amorphous materials of all sorts, they were 1% high and 2% for 50 bond lengths, and 1% high and 13% for 53 coordination numbers. Between like materials the Tauc gap did no better than predicting no change. There were too few cases to judge dielectric constant κ. No formation energy or thermal conductivity was compared.", "properties": {"density": {"bar": "met", "least_change_taken_as_resolved": "10%"}, "Young's modulus": {"bar": "missed, with an error in a change of 20%, against a bar of 13% and 44% for predicting no change", "least_change_taken_as_resolved": "22%"}, "refractive index": {"bar": "missed, with an error in a change of 11%, against a bar of 3.5% and 22% for predicting no change", "least_change_taken_as_resolved": "13%"}, "mean bond length": {"bar": "missed, with an error in a change of 2.7% among films, against a bar of 2% and 22% for predicting no change", "least_change_taken_as_resolved": "4%"}, "mean coordination number": {"bar": "missed, with an error in a change of 13% (15% among films), against a bar of 10% and 69% for predicting no change", "least_change_taken_as_resolved": "17%"}}, "failed": {"Tauc gap, between like materials": "an error in a change of 29%, against a bar of 9% and 24% for predicting no change"}}, "atoms_in_the_cell": {"As": 18, "Ge": 9, "Te": 73}, "density_g_per_cm3": 5.413, "youngs_modulus_gpa": 18.257, "mean_coordination": 2.44, "mean_bond_length_angstrom": 2.694, "formation_energy_ev_per_atom": 0.101, "refractive_index": 4.342, "tauc_gap_ev": 0.713, "bulk_modulus_gpa": 15.799, "shear_modulus_gpa": 6.982, "hse06_gap_between_levels_at_gamma_ev": 0.412, "failures": ["It gave no response to a field. Its gap in r²SCAN is under 0.25 eV, which is too narrow for a finite field."], "structure_from_the_learned_potential": {"cubic_cell_side_angstrom": 14.94, "positions_angstrom": {"As": [[1.332, 10.936, 11.277], [7.381, 1.388, 2.725], [9.903, 13.795, 12.335], [11.732, 5.196, 6.901], [14.381, 12.716, 2.266], [7.581, 4.349, 9.49], [8.083, 1.765, 6.467], [6.019, 12.259, 3.513], [1.062, 9.465, 7.645], [5.709, 5.962, 9.011], [13.388, 6.492, 8.234], [12.314, 7.718, 1.617], [1.895, 12.204, 9.251], [2.51, 10.796, 1.587], [0.129, 4.717, 8.466], [0.508, 0.174, 0.061], [4.137, 0.853, 1.811], [5.109, 9.988, 2.945]], "Ge": [[12.03, 0.241, 3.231], [4.593, 5.94, 11.189], [0.912, 2.798, 2.751], [8.942, 6.396, 9.454], [14.58, 3.106, 6.664], [0.717, 7.592, 14.699], [9.227, 1.548, 4.284], [8.215, 1.803, 12.596], [7.528, 13.289, 11.824]], "Te": [[9.838, 0.945, 10.747], [6.542, 13.562, 9.378], [13.297, 12.354, 12.651], [4.501, 3.094, 5.936], [14.668, 9.32, 9.905], [6.781, 11.139, 13.054], [12.366, 13.856, 0.998], [3.528, 6.451, 3.676], [12.494, 1.501, 6.918], [13.762, 5.89, 12.027], [11.475, 3.091, 13.326], [11.331, 12.59, 10.529], [6.128, 3.693, 0.112], [9.446, 10.294, 13.529], [2.905, 1.156, 14.438], [3.048, 5.444, 6.165], [3.741, 12.416, 12.808], [14.036, 0.009, 4.913], [3.573, 13.957, 10.381], [11.994, 9.968, 7.677], [11.162, 3.534, 8.844], [4.978, 6.273, 0.074], [1.752, 2.548, 11.333], [2.013, 0.464, 3.351], [7.689, 4.357, 12.185], [2.814, 4.317, 1.865], [4.207, 14.234, 7.239], [6.193, 0.257, 13.027], [1.229, 5.284, 13.506], [9.208, 5.706, 3.38], [7.194, 9.194, 1.566], [9.826, 7.009, 7.113], [13.48, 12.272, 6.828], [6.275, 0.378, 5.035], [11.231, 2.735, 3.142], [7.172, 4.212, 6.176], [4.559, 11.378, 6.703], [3.217, 2.749, 8.906], [5.02, 13.325, 1.295], [14.909, 7.434, 6.292], [2.538, 12.286, 5.006], [2.994, 8.913, 14.727], [7.021, 8.2, 9.544], [2.133, 6.743, 10.959], [14.848, 7.347, 2.215], [14.636, 13.665, 8.913], [11.654, 7.189, 4.074], [9.584, 1.742, 14.813], [1.745, 1.531, 6.808], [10.019, 14.028, 4.458], [10.223, 10.416, 5.548], [13.685, 8.516, 13.294], [0.251, 11.284, 0.251], [10.593, 9.526, 11.124], [4.724, 3.437, 11.883], [8.439, 11.535, 2.575], [8.1, 11.202, 7.052], [6.643, 3.887, 2.866], [1.488, 9.941, 3.916], [14.462, 4.3, 4.369], [3.827, 10.125, 10.894], [11.777, 5.317, 0.069], [9.291, 6.269, 0.67], [14.206, 2.428, 0.765], [5.289, 8.805, 5.247], [9.153, 13.482, 8.233], [6.148, 7.413, 12.726], [11.519, 10.262, 1.418], [14.741, 14.756, 12.413], [14.015, 3.167, 10.289], [13.043, 10.855, 3.628], [10.51, 6.669, 11.51], [3.225, 8.253, 8.643]]}}, "structure_relaxed_by_dft": {"cubic_cell_side_angstrom": 15.142, "positions_angstrom": {"As": [[1.095, 11.181, 11.411], [7.164, 1.401, 2.719], [10.059, 14.132, 12.391], [11.865, 5.271, 7.084], [14.656, 12.695, 2.794], [7.832, 4.568, 9.552], [8.17, 2.065, 6.358], [6.361, 12.476, 3.516], [0.842, 9.676, 7.717], [5.948, 6.18, 8.976], [13.515, 6.552, 8.423], [12.442, 7.677, 1.453], [1.776, 12.363, 9.306], [2.724, 10.821, 2.031], [0.127, 4.847, 8.559], [0.36, 0.131, 0.167], [4.059, 0.581, 1.737], [5.519, 10.108, 3.349]], "Ge": [[12.117, 0.205, 3.445], [4.7, 6.131, 11.094], [0.87, 2.777, 2.748], [9.112, 6.674, 9.604], [14.721, 3.189, 6.791], [0.854, 7.733, 14.928], [9.183, 1.593, 4.116], [8.195, 1.878, 12.664], [7.68, 13.454, 12.047]], "Te": [[9.716, 1.018, 10.746], [6.957, 13.487, 9.534], [13.357, 12.545, 12.962], [4.474, 3.313, 5.922], [14.76, 9.422, 10.041], [6.957, 11.343, 13.384], [12.721, 13.789, 1.405], [3.009, 6.474, 3.638], [12.607, 1.619, 7.132], [14.166, 6.009, 12.267], [11.558, 2.987, 13.443], [11.39, 12.785, 10.595], [5.902, 3.534, 15.052], [9.619, 10.658, 13.782], [2.866, 0.714, 14.518], [3.082, 5.663, 6.326], [3.457, 12.634, 13.098], [14.102, 0.084, 5.157], [3.615, 13.906, 10.389], [12.153, 10.182, 7.896], [11.366, 3.723, 9.141], [4.744, 6.116, 15.061], [1.896, 2.471, 11.32], [1.855, 0.345, 3.267], [7.657, 4.44, 12.215], [3.11, 4.092, 2.299], [4.127, 14.393, 7.44], [6.18, 0.264, 13.028], [1.568, 5.587, 13.54], [9.387, 5.605, 3.178], [7.312, 9.435, 1.535], [9.984, 7.126, 7.191], [13.532, 12.555, 7.014], [6.29, 0.598, 5.163], [11.29, 2.675, 3.031], [7.103, 4.45, 5.896], [5.026, 11.791, 6.981], [3.305, 2.831, 8.87], [5.069, 13.273, 1.325], [14.908, 7.586, 6.439], [2.73, 12.188, 5.33], [3.15, 8.978, 0.172], [7.172, 8.435, 9.732], [2.3, 7.127, 10.666], [14.955, 7.172, 2.111], [14.812, 13.91, 9.059], [11.771, 7.097, 3.905], [9.565, 1.793, 14.89], [1.683, 1.601, 6.93], [9.962, 14.287, 4.553], [10.706, 10.762, 5.551], [14.065, 8.665, 13.451], [0.658, 11.737, 0.621], [10.648, 9.733, 11.363], [4.693, 3.619, 11.866], [8.706, 11.732, 2.453], [8.227, 11.143, 6.815], [6.683, 3.971, 2.631], [1.669, 9.842, 4.278], [14.579, 4.24, 4.413], [3.526, 10.225, 11.662], [11.861, 5.328, 14.957], [9.372, 6.268, 0.503], [14.482, 2.538, 0.629], [6.517, 9.102, 5.561], [9.453, 13.5, 8.32], [6.012, 7.484, 12.957], [11.898, 10.284, 1.43], [14.671, 14.976, 12.772], [14.317, 3.301, 10.465], [13.444, 10.501, 3.709], [10.684, 6.888, 11.634], [3.219, 8.727, 8.455]]}}, "run_times": ["melt and quench on a learned NEP in LAMMPS, and an anneal on PET-MAD-S 1.6, 6 runs (100 atoms): 791 to 988 s each on 4 vCPUs (AMD EPYC).", "r²SCAN+rVV10 relaxation in VASP, 6 runs (100 atoms): 1,213 to 2,040 s each on 16 vCPUs (AMD EPYC, Intel Xeon).", "r²SCAN response to a field in VASP (100 atoms): 2,046 s on 16 vCPUs (Intel Xeon).", "r²SCAN+rVV10 force constants in VASP (100 atoms): 741 s on 16 vCPUs (Intel Xeon).", "r²SCAN+rVV10 elastic constants in VASP, 6 runs (100 atoms): 768 to 2,033 s each on 16 vCPUs (AMD EPYC, Intel Xeon).", "HSE06 levels in VASP, 4 runs (100 atoms): 177 to 304 s each on 16 vCPUs (AMD EPYC, Intel Xeon).", "r²SCAN optical spectrum in VASP, 4 runs (100 atoms): 569 to 805 s each on 16 vCPUs (AMD EPYC, Intel Xeon).", "r²SCAN response to a field in VASP, with no result, 3 runs: 109 to 120 s each on 16 vCPUs (AMD EPYC, Intel Xeon)."]}